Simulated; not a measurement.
{"formula": "Sc2Pt3Si2", "space_group": "Pbam", "property": "orbital make-up of the electronic states", "method": {"name": "r²SCAN, with Löwdin's projections of the states", "program": "our DFT code", "known_error": "In our tests on 61 crystals, our DFT code and VASP agreed within 0.05 eV on a centre and 1 point on a share nine times in ten, but another choice of orbitals often changes a share by 10 to 60% of itself, and typically moves a centre by 0.1 eV, or by 0.3 for an early metal's d and 0.7 for a metal's p."}, "notes": ["Our DFT code projects the states on free atoms' orbitals, made orthogonal by Löwdin's method, and our own script averages over energy, so counts and shares are approximate.", "A shell's centre is the mean energy of the middle 80% of its filled states, over all its element's atoms, and its marks are the means around their 10% and 90% points. Its count includes its share of the bonds, so a formally empty shell has one too.", "Energies are from the Fermi level, and states are counted down to −12 eV, or −17 for Sc 3d and Si 3p. A shell may have gaps between its marks, so its centre is a mean and needn't be a level. Weight in a distant band can pull a mark far out, and the centre too.", "Densities of states are of both spins, and are converged to about 5%, except beside narrow peaks and in dips. Those at the Fermi level are averaged over about 0.1 eV, so beside a steep edge they take in its tail.", "The rest of the states lies in shells that aren't named, such as most elements' outer s, or in no orbital, as between the atoms. Most metals' empty p shells aren't projected on, so their neighbours' counts and shares take in part of that weight.", "The d shell of Sc is wide enough to take in part of the neighbours' states, so its weight in the filled states and at the Fermi level can be too high.", "These states are calculated without spin–orbit coupling, which would split Pt 5d."], "values": {"filled_shells": {"Sc 3d": {"electrons_per_atom": 1.9, "centre_eV": -2.68, "lower_mark_eV": -6.5, "upper_mark_eV": -0.6}, "Pt 5d": {"electrons_per_atom": 8.9, "centre_eV": -4.28, "lower_mark_eV": -6.4, "upper_mark_eV": -2.3}, "Si 3p": {"electrons_per_atom": 3.0, "centre_eV": -4.46, "lower_mark_eV": -7.8, "upper_mark_eV": -1.1}}, "states_at_the_fermi_level_per_eV_per_atom": 0.17, "mean_states_per_eV_per_atom_in_ranges_from_the_fermi_level": {"−1.5 to 0 eV": 0.39, "−0.3 to 0 eV": 0.17, "0 to 0.3 eV": 0.2, "0 to 1.5 eV": 0.5}, "shares_at_the_fermi_level_percent": {"Sc 3d": 42, "Pt 5d": 23, "Si 3p": 23, "the rest": 12}, "states_at_the_fermi_level_per_eV_per_atom_of_its_element": {"Sc 3d": 0.25, "Pt 5d": 0.09, "Si 3p": 0.13}}, "structure": {"cell": {"a": 6.378, "b": 8.686, "c": 4.051}, "sites": [["Sc", "4g", 0.1087, 0.3305, 0], ["Pt", "2a", 0, 0, 0], ["Pt", "4h", 0.1911, 0.588, 0.5], ["Si", "4h", 0.0744, 0.8508, 0.5]], "relaxed_in": "r²SCAN", "starting_structure": "a measured one from the Crystallography Open Database"}, "ground_state": {"method": "r²SCAN", "program": "our DFT code", "energy_above_hull_meV_per_atom": 0, "magnetic_order": "none"}, "notes_on_the_results": {"notes": ["Within 1.5 eV of the Fermi level the density of states, per eV and atom and averaged over about 0.1 eV, is highest (1.17) at +1.15 eV. Within 1.5 eV of the Fermi level it is lowest (0.16) at −0.05 eV."]}, "run_times": {"this_property": ["Our DFT code, r²SCAN single point with density of states (14 atoms, 216 k-points, 1,408-point k-mesh for the density of states): 32 s on 16 vCPUs (AMD EPYC)."]}}